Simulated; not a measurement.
{"formula": "NaCa3IrO6", "space_group": "R-3c", "property": "relaxed structure and formation energy", "method": {"name": "r²SCAN", "program": "Our DFT code, and our DFT code for spin–orbit coupling, in r²SCAN's locally collinear form", "known_error": "On oxides and halides in our tests, it missed measured formation enthalpies by 0.07 eV per atom and volumes by 1% on average. Its competing phases and elements may have used any of our builds. Put on one zero, their energies agreed within 0.13 meV per atom in nine of ten, but about one magnetic run in fifty ended in another state."}, "notes": ["A learned potential took the relaxation's first steps, and DFT finished it. No distortion of lower symmetry was looked for, except any that an order of spins or orbitals brings, so the crystal may be unstable against one.", "The values with spin–orbit coupling rest on a further run, with no atom moved and the spins started along c. All the others leave it out. In our tests on six compounds, our DFT code and VASP differed by 0.01 eV per atom on average in the coupling's effect on the formation energy.", "The hull is built from a list of measured and predicted phases of these elements, in the same method. Most of those were relaxed by a learned potential and then loosely by DFT, which in a few left the potential's cell as it was.", "In our tests the cohesive energies of 22 transition metals missed by 0.4 eV per atom on average, and a compound carries its elements' errors in proportion.", "The formation energy is relative to bcc Na, fcc Ca, fcc Ir and O₂ molecules.", "Our list of phases has no other structure of this formula, so none was compared.", "The relaxed crystal is itself among the listed phases, one from the Materials Project.", "Its gap is called direct or indirect in the zone of the magnetic cell, which is twice as large as the crystal's primitive cell and folds its bands.", "The magnetic orders were compared without spin–orbit coupling, which is strong on Ir, and can change which is lowest.", "r²SCAN can choose the wrong magnetic order, or give one to a crystal that really has none."], "caution": "Some of these results are doubtful; see the notes after them.", "structure": {"cell": {"a": 9.233, "c": 11.125}, "sites": [["Na", "6a", 0, 0, 0.25], ["Ca", "18e", 0.3552, 0, 0.25], ["Ir", "6b", 0, 0, 0], ["O", "36f", 0.0316, 0.1903, 0.3996]], "relaxed_in": "r²SCAN", "before_relaxation": {"source": "a calculated one from the Materials Project", "space_group": "R-3c", "cell": {"a": 9.327, "c": 11.273}, "sites": [["Na", "6a", 0, 0, 0.25], ["Ca", "18e", 0.3545, 0, 0.25], ["Ir", "6b", 0, 0, 0], ["O", "36f", 0.0325, 0.1911, 0.3996]]}}, "values": {"formation_energy_eV_per_atom": -2.346, "energy_above_hull_meV_per_atom": 0, "cohesive_energy_eV_per_atom": 5.21, "band_gap_eV": 0.28, "gap_is_direct": false, "least_direct_gap_eV": 0.33, "density_g_per_cm3": 5.23, "volume_Å3_per_atom": 12.44, "magnetic_order": "antiferromagnetic", "kind_of_order_is_decided_in_this_method": true, "net_moment_μB_per_formula_unit": 0.0, "formation_energy_with_spin_orbit_eV_per_atom": -2.361, "band_gap_with_spin_orbit_eV": 0.35, "dimensions_of_bonding": 3, "is_polar": false, "nearest_neighbours_Å": {"Ir–O": 1.98, "Na–O": 2.33, "Ca–O": 2.37}, "neighbours": {"Na": "6 O at 2.33 Å [distorted NaO₆ trigonal prism]", "Ca": "8 O at 2.37 to 2.75 Å", "Ir": "6 O at 1.98 Å [IrO₆ octahedron]", "O": "1 Ir at 1.98 Å, 1 Na at 2.33 Å and 4 Ca at 2.37 to 2.75 Å"}, "shortest_distances_of_other_pairs_Å": {"Na–Ir": 2.78, "Ca–Ir": 3.12, "Na–Ca": 3.28, "Ca–Ca": 3.51}, "lowest_mixture_of_other_formulas": [{"formula": "CaO", "space_group": "Fm-3m", "share_of_atoms": 0.303, "formation_energy_eV_per_atom": -3.219, "structure_is_from": "the Materials Project"}, {"formula": "Ca5Ir3O12", "space_group": "P-62m", "share_of_atoms": 0.303, "formation_energy_eV_per_atom": -2.159, "structure_is_from": "OQMD"}, {"formula": "Na3IrO4", "space_group": "C2/m", "share_of_atoms": 0.242, "formation_energy_eV_per_atom": -1.464, "structure_is_from": "our own calculations"}, {"formula": "Ca3IrO6", "space_group": "R-3", "share_of_atoms": 0.151, "formation_energy_eV_per_atom": -2.364, "structure_is_from": "OQMD"}], "energy_above_that_mixture_meV_per_atom": -3}, "notes_on_the_results": {"notes": ["Through its 6 O, Na shares faces with 2 Ir, edges with 9 Ca, and corners with 6 Ca. Through its 8 O, Ca shares faces with 4 Ca and 2 Ir, edges with 3 Na and 4 Ca, and corners with 2 Na, 4 Ca and 2 Ir. Through its 6 O, Ir shares faces with 2 Na and 6 Ca, and corners with 6 Ca.", "In its magnetic order, a distortion strains the crystal by up to 1.1% and shifts atoms by up to 0.05 Å, which is averaged out in the structure that is given. Before that averaging, Ir has 6 O (2 at 1.94, 2 at 1.99 and 2 at 2.00 Å).", "Spin–orbit coupling changes the gap by at most a third, and on average narrows the direct gaps by under a third of the least one, so the bands are taken not to be inverted by it.", "Without a U, the gap in r²SCAN of a compound with moments on an open d shell can be several times too narrow.", "By the formula's charges, its Ir has four 5d electrons, and in an octahedron spin–orbit coupling usually leaves such an ion with no moment (J = 0). So the real crystal may well have no moments on Ir, and no order of them. In our tests K₂OsBr₆ and Ba₂YIrO₆ kept their moments even with the coupling, though both are really non-magnetic (Warzanowski et al., doi:10.1103/PhysRevB.108.125120, 2023; and Hammerath et al., arXiv:1707.06027, 2017).", "The two runs' gaps are 0.35 eV with the coupling and 0.29 eV without it. The gap with the coupling is given as it stands, so its difference from the ground state's own gap includes the change of PAW data. With the coupling, single spins ended up to 49° from their starting order and axis, so its changes include that.", "With spin–orbit coupling, Ir's spin density can point many ways within each atom, and r²SCAN has no unique form for that. The run with it takes the locally collinear form, which follows the spin's direction at each point. The gap and Ir's spin can depend strongly on that choice, and on the code. The projected form, which is our DFT code's default and takes only the spin along one axis, tends to give narrower gaps, and the multicollinear form wider ones. None is known to be the most accurate. We haven't tested this form's energies or densities of states against another code."]}, "run_times": {"relaxation_and_ground_state": ["The learned potential PET-MAD, first guess at the structure, which DFT may not use (22 atoms): 13 s on 4 vCPUs (AMD EPYC).", "Our DFT code, r²SCAN single point, 3 runs (22 atoms): from 16 s (108 k-points, light settings) to 29 s (80 k-points, spin-polarised, light settings) on 4 vCPUs (Intel Xeon), summing to 66 s.", "Our DFT code, r²SCAN single point, 17 runs (spin-polarised): from 6 s (22 atoms, 108 k-points, light settings) to 4.5 min (44 atoms, 250 k-points) on 16 vCPUs, summing to 13 min.", "Our DFT code, r²SCAN relaxation, 7 runs (spin-polarised): from 25 s (22 atoms, 128 k-points, 5 steps) to 10 min (44 atoms, 250 k-points, 8 steps) on 16 vCPUs, summing to 16 min.", "Our DFT code, r²SCAN single point with band energies, 3 runs (44 atoms, 250 k-points, spin-polarised): from 71 s (bands at 29 k-points) to 2.2 min (bands at 15 k-points) on 16 vCPUs, summing to 4.9 min.", "Our DFT code, r²SCAN single point with band energies (44 atoms, 24 k-points, bands at 15 k-points, spin-polarised): 52 s on 16 vCPUs (Intel Xeon).", "Our DFT code, r²SCAN+SOC single point with band energies (44 atoms, 24 k-points, bands at 15 k-points, with a search for the band edges over many further k-points): 4.4 min on 16 vCPUs (Intel Xeon).", "Together these used 11 vCPU-hours."]}}